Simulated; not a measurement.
{"formula": "K6MgBr8", "space_group": "Fm-3m", "property": "effective masses", "method": {"name": "r²SCAN+rVV10 without spin–orbit coupling or phonons, as the bare bands' conductivity masses, averaged over each edge's carriers at 300 K", "program": "The DFT code and BoltzTraP2 26.3.1", "known_error": "We have no test on bands as narrow as its holes', whose masses depend strongly on the functional, and whose real carriers often hop as small polarons, while in our tests the electrons' masses of 12 semiconductors were 8% off HSE06's."}, "notes": ["The distance to the next band is the least at one k-point, among the states within 0.1 eV of the edge.", "Spin–orbit coupling splits a degenerate valence top, and in our tests on nine cubic crystals made the holes' density-of-states mass 1.8 times lighter.", "The remaining notes are on the crystal's structure and ground state.", "The gap of a halide in r²SCAN+rVV10 is typically 25 to 35% too narrow, by our tests."], "structure": {"cell": {"a": 12.908}, "sites": [["K", "24d", 0, 0.25, 0.25], ["Mg", "4a", 0, 0, 0], ["Br", "8c", 0.25, 0.25, 0.25], ["Br", "24e", 0.2114, 0, 0]], "relaxed_in": "r²SCAN+rVV10", "starting_structure": "a calculated one, made by putting other elements into a structure from the Materials Project or the Crystallography Open Database and relaxing it with the learned potential PET-OMat"}, "values": {"electron_mass_mₑ": 0.42, "electron_density_of_states_mass_mₑ": 0.42, "effective_density_of_conduction_states_at_300_K_per_cm3": 6.8e+18, "conduction_bottom_at": "Γ", "distance_to_the_next_conduction_band_eV": 1.59, "hole_mass_mₑ": 10, "hole_density_of_states_mass_mₑ": 20, "effective_density_of_valence_states_at_300_K_per_cm3": 2.3e+21, "valence_top_at": "Γ", "distance_to_the_next_valence_band_eV": 0.0}, "ground_state": {"method": "r²SCAN+rVV10", "program": "dft", "energy_above_hull_meV_per_atom": 21, "magnetic_order": "none"}, "notes_on_the_results": {"notes": ["Three bands meet at the valence top, to within 5 meV."]}, "run_times": {"this_property": ["r²SCAN+rVV10 single point with band energies, 2 runs (15 atoms, 16 k-points): 12 s (bands at 6 k-points) and 14 s (bands at 10 k-points) on 4 vCPUs (Intel Xeon).", "r²SCAN+rVV10 single point with band energies, 4 runs (15 atoms, 16 k-points): from 6 s (bands at 50 k-points) to 44 s (bands at 320 k-points) on 16 vCPUs, summing to 94 s.", "BoltzTraP2, band interpolation and Boltzmann transport (15 atoms, 14 bands, 102 irreducible k-points): 7 s on 4 vCPUs (Intel Xeon).", "Together these used 27 vCPU-minutes."]}}